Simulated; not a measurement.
{"series": "Ions by the loss of X from Ru(allyl)(CO)2X, in the gas", "what_changes": "the ligand X", "about": "These values are gathered from the members' own records, and the series may have further members that aren't given here. A pair of members is compared in the methods that have both. The methods disagree on it if two put it in opposite orders, each by more than any stated margin, and it's otherwise too close to tell if one is within that margin. Signs are counted likewise. A percentage is null where the mean size is within the margin. Agreement between methods doesn't show that they're right.", "quantities": [{"quantity": "the threshold at 0 K of dissociative attachment, with the electron on what is lost, in eV", "methods_and_checks": ["A threshold is the least energy that an electron has to bring for the parts at rest, with no barrier or resonance calculated, and a negative one means that the step gives out energy. Single points in PySCF, in a triple-zeta basis with diffuse functions (quadruple zeta for CCSD(T)), on ωB97X-D3(BJ) structures, with a shared spin–orbit shift and, unless the value is vertical, zero-point energy. A member may never have been made. Each ion has the lowest form that any start reached. Other isomers weren't searched for, and may lie lower. Thresholds of attachment aren't checked against measurements."], "members": [{"member": "e⁻ + Ru(allyl)Cl(CO)2 → Ru(allyl)(CO)2 + Cl⁻ (X = Cl)", "ωB97M-V": -0.51, "PBE0-D3(BJ)": -0.49, "r²SCAN-D4": -0.37, "B2GP-PLYP-D3(BJ)": -0.34}, {"member": "e⁻ + Ru(allyl)Br(CO)2 → Ru(allyl)(CO)2 + Br⁻ (X = Br)", "ωB97M-V": -0.71, "PBE0-D3(BJ)": -0.66, "r²SCAN-D4": -0.56, "B2GP-PLYP-D3(BJ)": -0.54}, {"member": "e⁻ + Ru(allyl)I(CO)2 → Ru(allyl)(CO)2 + I⁻ (X = I)", "ωB97M-V": -0.88, "PBE0-D3(BJ)": -0.8, "r²SCAN-D4": -0.75, "B2GP-PLYP-D3(BJ)": -0.62}], "agreement": {"margin": 0.05, "all methods": {"on_each_member's_sign": {"agree": 3, "disagree": 0}, "on_each_pair's_order": {"agree": 3, "disagree": 0}}, "PBE0-D3(BJ) against ωB97M-V": {"on_each_member's_sign": {"agree": 3, "disagree": 0}, "on_each_pair's_order": {"agree": 3, "disagree": 0}, "mean_difference": 0.05, "mean_absolute_difference_as_percent_of_the_mean_size": 7.1, "mean_absolute_difference_in_changes_between_members_as_percent_of_their_mean_size": 16.2}, "r²SCAN-D4 against ωB97M-V": {"on_each_member's_sign": {"agree": 3, "disagree": 0}, "on_each_pair's_order": {"agree": 3, "disagree": 0}, "mean_difference": 0.14, "mean_absolute_difference_as_percent_of_the_mean_size": 20.0, "mean_absolute_difference_in_changes_between_members_as_percent_of_their_mean_size": 5.4}, "B2GP-PLYP-D3(BJ) against ωB97M-V": {"on_each_member's_sign": {"agree": 3, "disagree": 0}, "on_each_pair's_order": {"agree": 3, "disagree": 0}, "mean_difference": 0.2, "mean_absolute_difference_as_percent_of_the_mean_size": 28.6, "mean_absolute_difference_in_changes_between_members_as_percent_of_their_mean_size": 24.3}}}, {"quantity": "the threshold at 0 K of dissociative ionisation, in eV", "methods_and_checks": ["A threshold is the least energy that an electron has to bring for the parts at rest, with no barrier or resonance calculated, and a negative one means that the step gives out energy. Single points in PySCF, in a triple-zeta basis with diffuse functions (quadruple zeta for CCSD(T)), on ωB97X-D3(BJ) structures, with a shared spin–orbit shift and, unless the value is vertical, zero-point energy. A member may never have been made. Each ion has the lowest form that any start reached. Other isomers weren't searched for, and may lie lower. The check that follows covers only the members that are marked as within it. On 16 measured thresholds of dissociative ionisation (of halomethanes, three hydrides and three carbonyls), ωB97M-V is off by a mean of 0.25 eV (2.1%), which passes the limit of 3% that was set beforehand, as do its trends."], "members": [{"member": "e⁻ + Ru(allyl)Cl(CO)2 → Ru(allyl)(CO)2⁺ + Cl + 2 e⁻ (X = Cl)", "ωB97M-V": 10.3, "PBE0-D3(BJ)": 10.34, "r²SCAN-D4": 10.53, "B2GP-PLYP-D3(BJ)": 10.42}, {"member": "e⁻ + Ru(allyl)Br(CO)2 → Ru(allyl)(CO)2⁺ + Br + 2 e⁻ (X = Br)", "ωB97M-V": 9.75, "PBE0-D3(BJ)": 9.91, "r²SCAN-D4": 10.1, "B2GP-PLYP-D3(BJ)": 9.95}, {"member": "e⁻ + Ru(allyl)I(CO)2 → Ru(allyl)(CO)2⁺ + I + 2 e⁻ (X = I)", "ωB97M-V": 9.27, "PBE0-D3(BJ)": 9.47, "r²SCAN-D4": 9.58, "B2GP-PLYP-D3(BJ)": 9.55}], "agreement": {"margin": 0.05, "all methods": {"on_each_member's_sign": {"agree": 3, "disagree": 0}, "on_each_pair's_order": {"agree": 3, "disagree": 0}}, "PBE0-D3(BJ) against ωB97M-V": {"on_each_member's_sign": {"agree": 3, "disagree": 0}, "on_each_pair's_order": {"agree": 3, "disagree": 0}, "mean_difference": 0.133, "mean_absolute_difference_as_percent_of_the_mean_size": 1.4, "mean_absolute_difference_in_changes_between_members_as_percent_of_their_mean_size": 15.5}, "r²SCAN-D4 against ωB97M-V": {"on_each_member's_sign": {"agree": 3, "disagree": 0}, "on_each_pair's_order": {"agree": 3, "disagree": 0}, "mean_difference": 0.297, "mean_absolute_difference_as_percent_of_the_mean_size": 3.0, "mean_absolute_difference_in_changes_between_members_as_percent_of_their_mean_size": 11.7}, "B2GP-PLYP-D3(BJ) against ωB97M-V": {"on_each_member's_sign": {"agree": 3, "disagree": 0}, "on_each_pair's_order": {"agree": 3, "disagree": 0}, "mean_difference": 0.2, "mean_absolute_difference_as_percent_of_the_mean_size": 2.0, "mean_absolute_difference_in_changes_between_members_as_percent_of_their_mean_size": 15.5}}}, {"quantity": "the threshold at 0 K of dissociative attachment, with the electron on what remains, in eV", "methods_and_checks": ["A threshold is the least energy that an electron has to bring for the parts at rest, with no barrier or resonance calculated, and a negative one means that the step gives out energy. Single points in PySCF, in a triple-zeta basis with diffuse functions (quadruple zeta for CCSD(T)), on ωB97X-D3(BJ) structures, with a shared spin–orbit shift and, unless the value is vertical, zero-point energy. A member may never have been made. Each ion has the lowest form that any start reached. Other isomers weren't searched for, and may lie lower. Thresholds of attachment aren't checked against measurements."], "members": [{"member": "e⁻ + Ru(allyl)Cl(CO)2 → Ru(allyl)(CO)2⁻ + Cl (X = Cl)", "ωB97M-V": 1.54, "PBE0-D3(BJ)": 1.36, "r²SCAN-D4": 1.38, "B2GP-PLYP-D3(BJ)": 0.97}, {"member": "e⁻ + Ru(allyl)Br(CO)2 → Ru(allyl)(CO)2⁻ + Br (X = Br)", "ωB97M-V": 0.98, "PBE0-D3(BJ)": 0.94, "r²SCAN-D4": 0.94, "B2GP-PLYP-D3(BJ)": 0.5}, {"member": "e⁻ + Ru(allyl)I(CO)2 → Ru(allyl)(CO)2⁻ + I (X = I)", "ωB97M-V": 0.51, "PBE0-D3(BJ)": 0.5, "r²SCAN-D4": 0.43, "B2GP-PLYP-D3(BJ)": 0.1}], "agreement": {"margin": 0.05, "all methods": {"on_each_member's_sign": {"agree": 3, "disagree": 0}, "on_each_pair's_order": {"agree": 3, "disagree": 0}}, "PBE0-D3(BJ) against ωB97M-V": {"on_each_member's_sign": {"agree": 3, "disagree": 0}, "on_each_pair's_order": {"agree": 3, "disagree": 0}, "mean_difference": -0.0767, "mean_absolute_difference_as_percent_of_the_mean_size": 7.6, "mean_absolute_difference_in_changes_between_members_as_percent_of_their_mean_size": 16.5}, "r²SCAN-D4 against ωB97M-V": {"on_each_member's_sign": {"agree": 3, "disagree": 0}, "on_each_pair's_order": {"agree": 3, "disagree": 0}, "mean_difference": -0.0933, "mean_absolute_difference_as_percent_of_the_mean_size": 9.2, "mean_absolute_difference_in_changes_between_members_as_percent_of_their_mean_size": 11.7}, "B2GP-PLYP-D3(BJ) against ωB97M-V": {"on_each_member's_sign": {"agree": 3, "disagree": 0}, "on_each_pair's_order": {"agree": 3, "disagree": 0}, "mean_difference": -0.487, "mean_absolute_difference_as_percent_of_the_mean_size": 48.2, "mean_absolute_difference_in_changes_between_members_as_percent_of_their_mean_size": 15.5}}}]}